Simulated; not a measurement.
{"formula": "PdGe", "space_group": "Pnma", "property": "dilute substitutional solute", "of": {"solute": "Ni"}, "method": {"name": "r²SCAN supercell, relaxed in a fixed cell and corrected for its strain", "program": "dft", "known_error": "In pure non-magnetic metals, plain r²SCAN missed 22 measured heats of solution by 0.13 eV on average and up to 0.5, 32 changes of volume by 0.6 Å³ and up to 3.8, with transition metals' the worst, and 18 bindings with a vacancy by 0.07 eV and up to 0.2, and all three heats at saturation were 0.3 to 0.7 eV too high; no compound was checked."}, "notes": ["One atom of Ni took the place of one of Pd or Ge in a supercell of 64 atoms that repeats every 11.1 Å, and the atoms were relaxed in the fixed cell. Each of two unlike sites was calculated."], "values": {"replaces": "Pd", "heat_of_solution_from_its_element_eV": -0.33, "chemical_potential_of_the_replaced_atom_for_that_heat_from_its_element_eV": -0.84, "heat_of_solution_at_saturation_eV": 0.19, "change_of_volume_Å3_per_solute_atom": -5.2}, "structure": {"cell": {"a": 5.764, "b": 3.572, "c": 6.27}, "sites": [["Pd", "4c", 0.0032, 0.25, 0.191], ["Ge", "4c", 0.1853, 0.25, 0.5786]], "relaxed_in": "r²SCAN", "starting_structure": "a measured one from the Crystallography Open Database"}, "ground_state": {"method": "r²SCAN", "program": "dft", "energy_above_hull_meV_per_atom": 0, "magnetic_order": "none"}, "notes_on_the_results": {"notes": ["Its heat of solution on Pd is −0.33 eV, counted from ferromagnetic fcc Ni (space group Fm-3m), so dissolving it gives off heat. That is for the growth of the host that favours the solute most, with a chemical potential, counted from the element at 0 K, of −0.84 eV for Pd, in equilibrium with elemental Ge. The heat would be 1.07 eV on Ge, in the growth that favours each. So those differences needn't be site preferences. The Ni prefers the site of Pd to that of Ge by 1.52 eV where the host is grown poorest in Pd, and the site of Pd to that of Ge by 1.30 eV where it is poorest in Ge. At saturation the heat on Pd is 0.19 eV, with chemical potentials, counted from the elements at 0 K, of −0.53 eV for Ni and −0.84 eV for Pd, in equilibrium with solid NiGe from the Materials Project. The higher the heat at saturation, the less dissolves.", "With the Ni on Pd, relaxing moves the nearest atoms: 6 Ge by 0.09 Å inwards on average; 4 Pd by 0.01 Å inwards. The Ni ends 0.03 Å off the site, and as nearest neighbours has 6 Ge at 2.40 to 2.55 Å and 4 Pd at 2.96 to 2.99 Å. By the cell's stress and the host's bulk modulus, each atom of Ni would shrink the crystal by 5.2 Å³, or 32% of a mean atom's volume. The Ni has next to no moment.", "On Ge the Ni would change the volume by −6.0 Å³, and has 2 Ge at 2.43 Å and 6 Pd at 2.62 to 2.85 Å.", "No site between the atoms was calculated. Each cell was relaxed again after the Ni had been pushed 0.3 Å off its place, so that no symmetry could hold it. That gained no more than 0.02 eV. A lower form may still have been missed. Zero-point motion and the entropy of vibrations are left out."]}, "run_times": {"this_property": ["Choice of a supercell: 2 s on 16 vCPUs (Intel Xeon).", "r²SCAN single point (8 atoms, 1,152 k-points): 13 s on 16 vCPUs (AMD EPYC).", "r²SCAN single point, 6 runs: from 9 s (8 atoms, 1,152 k-points) to 4.9 min (64 atoms, 144 k-points) on 16 vCPUs (AMD EPYC), summing to 12 min.", "r²SCAN relaxation in a fixed cell, 9 runs (64 atoms, 16 k-points): from 48 s (4 steps) to 3.0 min (spin-polarised, 5 steps) on 16 vCPUs (AMD EPYC), summing to 16 min.", "Together these used 7.4 vCPU-hours.", "Its runs, timed or not, include those on the perfect crystal, but not any shared ones behind its elements' energies and its competing phases."]}}